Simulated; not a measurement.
{"formula": "MgZr2N3", "space_group": "Pnma", "property": "orbital make-up of the electronic states", "method": {"name": "r²SCAN, with Löwdin's projections of the states", "program": "our DFT code", "known_error": "In our tests on 61 crystals, our DFT code and VASP agreed within 0.05 eV on a centre and 1 point on a share nine times in ten, but another choice of orbitals often changes a share by 10 to 60% of itself, and typically moves a centre by 0.1 eV, or by 0.3 for an early metal's d and 0.7 for a metal's p."}, "notes": ["Our DFT code projects the states on free atoms' orbitals, made orthogonal by Löwdin's method, and our own script averages over energy, so counts and shares are approximate.", "A shell's centre is the mean energy of the middle 80% of its filled states, over all its element's atoms, and its marks are the means around their 10% and 90% points. Its count includes its share of the bonds, so a formally empty shell has one too.", "What a shell has below the lowest energy that is counted, as in the 2s bands of N, O and F, is left out, so its count can be short.", "Energies are from the Fermi level, and states are counted down to −12 eV. A shell may have gaps between its marks, so its centre is a mean and needn't be a level. Weight in a distant band can pull a mark far out, and the centre too.", "Densities of states are of both spins, and are converged to about 5%, except beside narrow peaks and in dips. Those at the Fermi level are averaged over about 0.1 eV, so beside a steep edge they take in its tail.", "The rest of the states lies in shells that aren't named, such as most elements' outer s, or in no orbital, as between the atoms. Most metals' empty p shells aren't projected on, so their neighbours' counts and shares take in part of that weight."], "structure": {"cell": {"a": 6.401, "b": 4.525, "c": 9.586}, "sites": [["Mg", "4c", 0.1206, 0.25, 0.0811], ["Zr", "4c", 0.1231, 0.25, 0.7537], ["Zr", "4c", 0.1283, 0.25, 0.4166], ["N", "4c", 0.3706, 0.25, 0.5862], ["N", "4c", 0.3735, 0.25, 0.9175], ["N", "4c", 0.3781, 0.25, 0.2503]], "relaxed_in": "r²SCAN", "starting_structure": "a calculated one from the Alexandria database"}, "values": {"filled_shells": {"Zr 4d": {"electrons_per_atom": 2.3, "centre_eV": -4.44, "lower_mark_eV": -6.4, "upper_mark_eV": -0.9}, "N 2p": {"electrons_per_atom": 4.4, "centre_eV": -4.41, "lower_mark_eV": -6.2, "upper_mark_eV": -2.8}}, "states_at_the_fermi_level_per_eV_per_atom": 0.16, "mean_states_per_eV_per_atom_in_ranges_from_the_fermi_level": {"−1.5 to 0 eV": 0.1, "−0.3 to 0 eV": 0.16, "0 to 0.3 eV": 0.19, "0 to 1.5 eV": 0.21}, "shares_at_the_fermi_level_percent": {"Zr 4d": 76, "N 2p": 21, "the rest": 4}, "states_at_the_fermi_level_per_eV_per_atom_of_its_element": {"Zr 4d": 0.37, "N 2p": 0.067}}, "ground_state": {"method": "r²SCAN", "program": "our DFT code", "energy_above_hull_meV_per_atom": 5, "magnetic_order": "none"}, "notes_on_the_results": {"notes": ["Within 1.5 eV of the Fermi level the density of states, per eV and atom and averaged over about 0.1 eV, is highest (0.28) at +1.40 eV. Within 1.5 eV of the Fermi level it is lowest (0.060) at the lower end of that range."]}, "run_times": {"this_property": ["Our DFT code, r²SCAN single point with density of states (24 atoms, 192 k-points, 1,050-point k-mesh for the density of states): 61 s on 16 vCPUs (AMD EPYC)."]}}